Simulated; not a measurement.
{"formula": "Th3Si2", "space_group": "P4/mbm", "property": "relaxed structure and formation energy", "method": {"name": "r²SCAN", "program": "our DFT code", "known_error": "On alloys and other crystals with few anions or none in our tests, it missed measured formation enthalpies by 0.05 eV per atom and volumes by 1.5% on average. Its competing phases and elements may have used one too. Put on one zero, their energies agreed within 0.13 meV per atom in nine of ten, but about one magnetic run in fifty ended in another state."}, "notes": ["A learned potential took the relaxation's first steps, and DFT finished it. No distortion of lower symmetry was looked for, except any that an order of spins or orbitals brings, so the crystal may be unstable against one.", "The values with spin–orbit coupling rest on a further run, with no atom moved. All the others leave it out. In our tests on ThN and ThTe, the coupling raised the formation energy by 0.01 eV per atom in our DFT code, but by 0.06 and 0.03 in VASP.", "The hull is built from a list of measured and predicted phases of these elements, in the same method. Most of those were relaxed by a learned potential and then loosely by DFT, which in a few left the potential's cell as it was.", "In our tests the cohesive energies of Th to Cm missed by up to 1 eV per atom.", "The states at the Fermi level are averaged over about 0.1 eV.", "A label such as Th1 counts that element's sites, in the structure's order.", "The formation energy is relative to fcc Th and diamond Si.", "Our list of phases has no other structure of this formula, so none was compared.", "The relaxed crystal is itself among the listed phases, one from the Materials Project.", "Thorium has no stable isotope, so this crystal is radioactive."], "structure": {"cell": {"a": 7.856, "c": 4.167}, "sites": [["Th", "2a", 0, 0, 0], ["Th", "4h", 0.1807, 0.6807, 0.5], ["Si", "4g", 0.3877, 0.8877, 0]], "relaxed_in": "r²SCAN", "before_relaxation": {"source": "a calculated one from the Materials Project", "space_group": "P4/mbm", "cell": {"a": 7.867, "c": 4.156}, "sites": [["Th", "2a", 0, 0, 0], ["Th", "4h", 0.1811, 0.6811, 0.5], ["Si", "4g", 0.3875, 0.8875, 0]]}}, "values": {"formation_energy_eV_per_atom": -0.683, "energy_above_hull_meV_per_atom": 0, "cohesive_energy_eV_per_atom": 6.11, "band_gap_eV": 0.0, "states_at_fermi_level_per_eV_per_atom": 0.81, "unenhanced_sommerfeld_coefficient_mJ_per_K2_per_mol_of_atoms": 1.92, "density_g_per_cm3": 9.71, "volume_Å3_per_atom": 25.72, "magnetic_order": "none", "formation_energy_with_spin_orbit_eV_per_atom": -0.694, "band_gap_with_spin_orbit_eV": 0.0, "states_at_fermi_level_with_spin_orbit_per_eV_per_atom": 0.77, "dimensions_of_bonding": 3, "is_polar": false, "nearest_neighbours_Å": {"Si–Si": 2.5, "Th–Si": 3.1}, "neighbours": {"Th1": "4 Si at 3.17 Å and 8 Th at 3.56 Å", "Th2": "6 Si (2 at 3.10 and 4 at 3.15 Å) and 11 Th (4 at 3.56 and 7 at 4.02 to 4.17 Å)", "Si": "1 Si at 2.50 Å and 8 Th (2 at 3.10, 4 at 3.15 and 2 at 3.17 Å)"}, "lowest_mixture_of_other_formulas": [{"formula": "Th5Si4", "space_group": "Pnma", "share_of_atoms": 0.6, "formation_energy_eV_per_atom": -0.682, "structure_is_by_analogy": true}, {"formula": "Th2Si", "space_group": "I4/mcm", "share_of_atoms": 0.4, "formation_energy_eV_per_atom": -0.553, "structure_is_by_analogy": true}], "energy_above_that_mixture_meV_per_atom": -53}, "measured": ["Measured: density 9.8 g/cm³ (D5a, calculated from lattice constants, X-ray).", "Measured: density 9.8 g/cm³ (X-ray).", "Measured: formation enthalpy -284.9 kJ/mol, or -0.5906 eV/atom (tetragonal, 298 K).", "Measured: formation enthalpy -284.9 kJ/mol (tetragonal, 298 K).", "Measured: formation enthalpy -279.6 kJ/mol (298 K).", "Measured: volume 25.50 Å³/atom (diffraction)."], "notes_on_the_results": {"notes": ["No lower state came from starting with parallel or opposed spins."]}, "run_times": {"relaxation_and_ground_state": ["The learned potential PET-MAD, first guess at the structure, which DFT may not use (10 atoms): 13 s on 4 vCPUs (AMD EPYC).", "Our DFT code, r²SCAN single point, 8 runs (10 atoms): from 8 s (160 k-points, light settings) to 60 s (160 k-points, spin-polarised, light settings) on 4 vCPUs, summing to 2.5 min.", "Our DFT code, r²SCAN single point, 3 runs (20 atoms, spin-polarised, light settings): from 12 s to 23 s (both of those: 96 k-points) on 16 vCPUs (AMD EPYC), summing to 52 s.", "Our DFT code, r²SCAN relaxation (10 atoms, 160 k-points, 5 steps): 5 s on 16 vCPUs (AMD EPYC 9R45).", "Our DFT code, r²SCAN single point with band energies (10 atoms, 180 k-points, bands at 108 k-points): 21 s on 4 vCPUs (Intel Xeon 6975P-C).", "Our DFT code, r²SCAN single point with density of states (10 atoms, 108 k-points, 864-point k-mesh for the density of states): 32 s on 4 vCPUs (Intel Xeon Platinum 8488C).", "Our DFT code, r²SCAN+SOC single point with density of states (10 atoms, 108 k-points, 864-point k-mesh for the density of states): 2.3 min on 4 vCPUs (Intel Xeon Platinum 8488C).", "Together these used 39 vCPU-minutes."]}}